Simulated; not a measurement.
{"material": "amorphous SiO₂/largely crystalline HfO₂ with an oxide layer of 75% V and 25% Sn", "family": "dipole layers between amorphous silica and largely crystalline hafnia", "design": {"dopant": "Sn", "codopant": "V", "share": 75}, "added_cations_1e14_per_cm2": {"Sn": 1.81, "V": 5.44}, "method": "Learned potentials made this structure. NEP89 quenched the two films, and PET-MAD relaxed them, and then, with every mass set to 25 u, melted the middle of the stack at 5000 K, held it at 3200 K for 4.5 ps, cooled it to 1400 K in 9 ps and then to 100 K, and relaxed it. r²SCAN at 500 eV (PAW, Γ point, dipole correction) then relaxed it for up to 12 steps, towards 0.12 eV/Å. Atoms tagged 0 stayed where the potentials put them, and those tagged 2 moved as one body. The undoped stacks' and crystalline oxides' values were calculated beforehand in the DFT code, with the same PAW files. A threshold shift is the vacuum step of a blank, which is the same stack with a layer of HfO₂, less this stack's.", "check_against_measurements": "This method missed its check: for six elements, differences between mean shifts were 0.32 V off, where 0.25 was allowed and predicting no change gives 0.44. That supports a large change's direction, and not its size. The other quantities are unchecked. No measured shift was compared for Sn. No measured shift was compared for V.", "limits": "There is no silicon channel, gate metal or fixed charge, and the layer was put at the interface by hand. The potentials have no explicit long-range electrostatics. PET-MAD's energies favour large dipoles more than r²SCAN's do, so it probably exaggerates differences between layers. The slab's free faces can set its gap. The melt's height is fixed by an assumed volume for each oxide, which the added thickness mostly repeats.", "note": "This is one small glass. Its step scatters from glass to glass by 0.6 to 1.2 V, depending on the layer, so only the mean of many is a prediction. A state's shares are as the DFT code divides it among the atoms, and another division would give other shares.", "zero_of_the_shifts": "The blank only adds HfO₂ to HfO₂, which should shift nothing, yet its vacuum step lies 0.26 ± 0.05 V from that of the stack with no layer, for an unknown cause. So the zero of these shifts is unsure by about that much, and those from the blank were mostly more negative than the measured ones. This layer's mean shift is negative from the blank and positive from the stack with no layer, so the calculation doesn't show which way it moves a threshold.", "threshold_shift_of_all_cells_V": {"mean": -0.144, "standard_error": 0.078, "cells": 119, "mean_from_the_stack_with_no_layer": 0.134}, "r2SCAN": {"vacuum_step_hafnia_less_silica_eV": -0.99, "slab_gap_eV": 1.827, "highest_filled_state_shares": {"Si": 0.0, "O": 0.95, "Hf": 0.05, "V": 0.0, "Sn": 0.0}, "lowest_empty_state_shares": {"Si": 0.0, "O": 0.24, "Hf": 0.04, "V": 0.72, "Sn": 0.0}, "threshold_shift_V": -0.626, "largest_force_left_eV_per_angstrom": 0.071, "dopants": {"Sn": {"effective_coordination_number": 4.95, "oxygen_bond_angstrom": 2.014, "share_of_its_oxygens_on_Si": 0.3, "share_of_its_oxygens_on_Hf": 0.4}, "V": {"effective_coordination_number": 3.8, "oxygen_bond_angstrom": 1.724, "share_of_its_oxygens_on_Si": 0.17, "share_of_its_oxygens_on_Hf": 0.48}}, "Si_O_Si_bridges": 44, "oxygens_on_one_Si": 8, "O_O_bonds": 0}, "structure_from_the_learned_potentials": {"cell_angstrom": [10.5, 10.5, 30.0], "elements": "Si O Si O O O O O O Si O O O O Si Si O Si O Si O O O O Si O Si Si O O Si O O Si Si Si O O O Si O Si O O O Si Si Si Si O O O O O O O O O O O Si Si O O Si O O Si O O O O Hf O O O O O O O O O O O Hf Hf Hf O Hf O O O O O Hf Hf O O Hf O Hf O O O Hf O O O O Hf Hf O O Hf O O O O Hf Hf O O Hf Hf O O Hf O O Hf O O O Hf Hf O O O Hf O Hf O Hf O O O V O Sn V O V O Sn V O V O O O O O O V O O O O O O O", "tags": "111010101100101011100001100001100000100110101101111001101110001000011100111121222112111212221112212122221211222122212111211211122111122112212222111111111111111111111111111", "positions_angstrom": [[6.822, 9.03, 11.095], [5.803, 1.599, 14.429], [2.588, 8.188, 11.873], [9.895, 1.526, 6.342], [4.382, 5.427, 12.193], [2.95, 8.216, 5.62], [3.744, 7.919, 12.969], [3.954, 6.67, 9.045], [6.587, 3.335, 16.444], [0.867, 1.583, 14.34], [7.539, 0.433, 5.574], [5.524, 9.154, 5.545], [1.528, 9.302, 12.459], [8.316, 4.594, 7.986], [9.642, 1.497, 12.056], [4.426, 3.384, 8.868], [3.305, 3.103, 12.744], [7.208, 4.554, 9.119], [2.069, 1.78, 10.838], [0.412, 2.685, 6.885], [1.203, 8.597, 7.532], [1.874, 0.763, 8.51], [1.94, 2.366, 6.469], [7.234, 5.981, 9.877], [8.081, 6.237, 11.242], [10.326, 4.081, 6.32], [7.068, 9.426, 6.015], [8.041, 10.284, 8.615], [0.317, 2.795, 8.514], [7.71, 10.018, 10.156], [2.837, 1.627, 12.261], [9.375, 7.399, 7.566], [2.1, 6.208, 7.114], [9.219, 7.242, 5.948], [4.06, 9.236, 6.275], [2.875, 1.327, 7.32], [0.114, 2.319, 13.092], [3.12, 4.274, 8.54], [8.546, 5.795, 5.623], [7.399, 3.521, 11.846], [6.52, 9.944, 12.42], [1.636, 7.568, 6.342], [10.461, 0.335, 14.886], [5.764, 4.244, 8.515], [9.655, 5.975, 10.962], [4.512, 3.842, 11.958], [8.265, 1.59, 6.451], [4.247, 8.249, 9.327], [0.52, 6.692, 10.549], [4.428, 3.224, 10.459], [9.482, 10.454, 12.518], [0.289, 7.352, 5.415], [3.415, 0.221, 6.276], [7.58, 7.718, 11.658], [3.089, 8.704, 10.404], [9.588, 9.929, 8.279], [7.526, 3.434, 10.235], [5.936, 3.258, 12.434], [10.146, 1.411, 10.505], [7.849, 1.303, 8.03], [10.303, 8.498, 8.329], [2.657, 5.803, 8.589], [1.324, 5.801, 9.488], [7.112, 9.356, 7.647], [8.732, 4.411, 6.442], [4.313, 8.902, 7.826], [8.168, 8.371, 5.414], [0.978, 1.692, 9.583], [4.174, 0.664, 12.207], [0.079, 8.105, 9.867], [4.19, 2.051, 7.966], [7.878, 3.098, 5.949], [9.389, 0.378, 16.707], [0.214, 3.051, 20.288], [8.984, 0.486, 18.741], [4.942, 9.717, 14.67], [0.694, 4.257, 24.585], [5.637, 3.628, 19.593], [4.196, 4.257, 24.585], [0.695, 9.506, 24.586], [9.447, 1.848, 22.576], [5.84, 0.675, 18.675], [0.365, 8.264, 14.911], [7.695, 9.505, 24.585], [3.92, 10.11, 19.423], [4.288, 4.86, 18.976], [6.274, 7.056, 20.448], [4.197, 9.506, 24.585], [2.276, 7.025, 20.371], [5.946, 9.823, 22.766], [5.944, 1.85, 22.576], [9.447, 9.823, 22.765], [4.218, 1.049, 20.875], [2.899, 3.914, 19.969], [10.1, 4.101, 16.905], [2.445, 8.355, 24.156], [4.192, 7.066, 24.523], [1.344, 2.568, 15.523], [9.446, 3.106, 24.158], [4.18, 1.6, 16.295], [4.196, 5.691, 23.055], [7.698, 4.256, 24.586], [7.698, 7.064, 24.526], [4.197, 1.816, 24.532], [9.4, 4.712, 20.317], [2.445, 4.575, 22.767], [2.802, 8.887, 20.372], [0.742, 9.919, 17.426], [9.446, 4.57, 22.763], [5.946, 3.106, 24.159], [9.446, 8.355, 24.157], [7.595, 0.432, 20.874], [0.696, 7.064, 24.53], [4.197, 0.444, 23.06], [2.44, 7.101, 22.572], [4.216, 6.106, 20.826], [0.696, 1.815, 24.531], [8.998, 8.715, 17.599], [6.184, 1.964, 20.384], [7.406, 9.574, 18.938], [2.448, 1.853, 22.577], [2.6, 1.293, 18.759], [9.438, 1.424, 20.448], [2.446, 3.108, 24.16], [0.75, 0.646, 20.962], [0.661, 5.761, 20.912], [5.515, 10.494, 16.516], [5.947, 4.573, 22.767], [5.947, 7.099, 22.574], [2.095, 2.231, 20.527], [8.102, 2.965, 20.386], [7.463, 0.173, 16.37], [9.376, 2.322, 16.703], [7.697, 0.441, 23.058], [0.695, 5.693, 23.056], [5.475, 8.869, 19.852], [7.884, 8.109, 20.058], [7.696, 1.814, 24.528], [0.697, 0.443, 23.059], [1.3, 3.869, 17.77], [7.698, 5.69, 23.056], [9.449, 7.098, 22.574], [5.946, 8.356, 24.156], [2.447, 9.827, 22.768], [1.62, 6.887, 11.724], [10.094, 5.452, 15.333], [10.499, 9.222, 13.298], [4.558, 7.028, 15.918], [2.558, 2.498, 17.147], [0.777, 6.684, 15.388], [5.596, 8.557, 10.156], [0.168, 8.409, 17.892], [7.754, 5.049, 12.312], [4.048, 6.238, 14.003], [4.731, 7.605, 17.498], [3.936, 9.333, 17.487], [5.373, 0.288, 13.445], [0.943, 6.946, 17.067], [3.306, 6.827, 18.472], [4.925, 4.542, 14.708], [4.046, 3.927, 17.114], [9.792, 7.929, 12.761], [6.236, 8.655, 17.353], [5.188, 3.199, 15.746], [0.562, 8.013, 19.444], [5.747, 6.399, 18.521], [9.247, 4.98, 18.413], [2.16, 0.985, 13.584], [8.255, 2.257, 12.314], [2.203, 6.044, 14.7], [7.685, 5.64, 20.962]]}, "structure_after_r2SCAN": {"cell_angstrom": [10.5, 10.5, 30.0], "elements": "Si O Si O O O O O O Si O O O O Si Si O Si O Si O O O O Si O Si Si O O Si O O Si Si Si O O O Si O Si O O O Si Si Si Si O O O O O O O O O O O Si Si O O Si O O Si O O O O Hf O O O O O O O O O O O Hf Hf Hf O Hf O O O O O Hf Hf O O Hf O Hf O O O Hf O O O O Hf Hf O O Hf O O O O Hf Hf O O Hf Hf O O Hf O O Hf O O O Hf Hf O O O Hf O Hf O Hf O O O V O Sn V O V O Sn V O V O O O O O O V O O O O O O O", "tags": "111010101100101011100001100001100000100110101101111001101110001000011100111121222112111212221112212122221211222122212111211211122111122112212222111111111111111111111111111", "positions_angstrom": [[6.812, 9.027, 11.083], [5.77, 1.644, 14.341], [2.543, 8.18, 11.848], [9.895, 1.526, 6.342], [4.354, 5.429, 12.159], [2.95, 8.216, 5.62], [3.682, 7.915, 12.956], [3.954, 6.67, 9.045], [6.575, 3.293, 16.374], [0.874, 1.499, 14.278], [7.539, 0.433, 5.574], [5.524, 9.154, 5.545], [1.468, 9.3, 12.393], [8.316, 4.594, 7.986], [9.614, 1.449, 12.022], [4.426, 3.384, 8.868], [3.313, 3.097, 12.737], [7.207, 4.551, 9.115], [2.049, 1.825, 10.818], [0.412, 2.685, 6.885], [1.203, 8.597, 7.532], [1.874, 0.763, 8.51], [1.94, 2.366, 6.469], [7.209, 5.974, 9.874], [8.068, 6.23, 11.228], [10.326, 4.081, 6.32], [7.068, 9.426, 6.015], [8.041, 10.284, 8.615], [0.317, 2.795, 8.514], [7.699, 10.018, 10.15], [2.84, 1.634, 12.218], [9.375, 7.399, 7.566], [2.1, 6.208, 7.114], [9.219, 7.242, 5.948], [4.06, 9.236, 6.275], [2.875, 1.327, 7.32], [0.114, 2.24, 13.043], [3.12, 4.274, 8.54], [8.546, 5.795, 5.623], [7.408, 3.522, 11.837], [6.509, 9.929, 12.411], [1.636, 7.568, 6.342], [10.462, 0.258, 14.819], [5.764, 4.244, 8.515], [9.635, 5.95, 10.921], [4.508, 3.847, 11.94], [8.265, 1.59, 6.451], [4.233, 8.25, 9.324], [0.501, 6.675, 10.531], [4.423, 3.208, 10.452], [9.416, 10.409, 12.482], [0.289, 7.352, 5.415], [3.415, 0.221, 6.276], [7.564, 7.711, 11.634], [3.055, 8.694, 10.382], [9.588, 9.929, 8.279], [7.538, 3.435, 10.227], [5.938, 3.278, 12.406], [10.139, 1.355, 10.48], [7.849, 1.303, 8.03], [10.303, 8.498, 8.329], [2.657, 5.803, 8.589], [1.32, 5.795, 9.478], [7.112, 9.356, 7.647], [8.732, 4.411, 6.442], [4.313, 8.902, 7.826], [8.168, 8.371, 5.414], [0.968, 1.686, 9.572], [4.179, 0.682, 12.113], [0.07, 8.097, 9.863], [4.19, 2.051, 7.966], [7.878, 3.098, 5.949], [9.341, 0.324, 16.636], [0.097, 3.02, 20.094], [8.904, 0.418, 18.647], [4.859, 9.772, 14.598], [0.566, 4.235, 24.467], [5.504, 3.615, 19.51], [4.067, 4.235, 24.467], [0.566, 9.484, 24.468], [9.318, 1.826, 22.458], [5.749, 0.661, 18.566], [0.399, 8.192, 14.813], [7.567, 9.483, 24.467], [3.79, 10.078, 19.313], [4.177, 4.852, 18.866], [6.146, 7.035, 20.357], [4.068, 9.484, 24.467], [2.144, 6.996, 20.274], [5.818, 9.801, 22.648], [5.815, 1.828, 22.458], [9.318, 9.8, 22.647], [4.079, 1.024, 20.756], [2.754, 3.903, 19.804], [10.031, 4.09, 16.816], [2.316, 8.333, 24.038], [4.064, 7.044, 24.405], [1.332, 2.497, 15.442], [9.318, 3.084, 24.04], [4.159, 1.623, 16.229], [4.068, 5.669, 22.937], [7.569, 4.234, 24.468], [7.57, 7.042, 24.408], [4.068, 1.794, 24.414], [9.275, 4.683, 20.208], [2.317, 4.553, 22.649], [2.639, 8.866, 20.227], [0.657, 9.794, 17.342], [9.318, 4.548, 22.645], [5.818, 3.083, 24.041], [9.318, 8.333, 24.039], [7.472, 0.414, 20.757], [0.567, 7.042, 24.412], [4.069, 0.422, 22.942], [2.311, 7.079, 22.454], [4.091, 6.08, 20.71], [0.568, 1.793, 24.413], [8.883, 8.644, 17.502], [6.064, 1.95, 20.277], [7.31, 9.55, 18.879], [2.319, 1.831, 22.459], [2.5, 1.293, 18.627], [9.327, 1.409, 20.331], [2.317, 3.085, 24.042], [0.638, 0.641, 20.844], [0.539, 5.714, 20.8], [5.475, 10.496, 16.467], [5.818, 4.551, 22.649], [5.818, 7.077, 22.456], [1.985, 2.21, 20.406], [7.976, 2.938, 20.271], [7.419, 0.151, 16.236], [9.415, 2.261, 16.692], [7.568, 0.419, 22.94], [0.567, 5.67, 22.938], [5.331, 8.841, 19.754], [7.759, 8.104, 20.014], [7.567, 1.792, 24.41], [0.569, 0.421, 22.941], [1.286, 3.964, 17.572], [7.57, 5.668, 22.938], [9.32, 7.076, 22.456], [5.817, 8.334, 24.038], [2.318, 9.805, 22.65], [1.587, 6.871, 11.717], [10.016, 5.382, 15.185], [10.452, 9.182, 13.25], [4.5, 7.049, 15.831], [2.524, 2.529, 17.048], [0.716, 6.589, 15.286], [5.573, 8.567, 10.162], [0.037, 8.299, 17.798], [7.762, 5.048, 12.309], [3.993, 6.227, 13.968], [4.636, 7.602, 17.422], [3.855, 9.326, 17.377], [5.348, 0.312, 13.381], [0.801, 6.826, 16.983], [3.206, 6.833, 18.347], [4.966, 4.584, 14.668], [4.01, 3.943, 17.0], [9.755, 7.88, 12.714], [6.161, 8.661, 17.287], [5.185, 3.188, 15.647], [0.405, 7.921, 19.362], [5.648, 6.391, 18.418], [9.169, 4.98, 18.305], [2.188, 0.944, 13.526], [8.252, 2.248, 12.302], [2.158, 5.922, 14.646], [7.553, 5.614, 20.838]]}, "run_times": ["melt and quench of 2 cells with the learned potential PET-MAD, 64 runs (171 atoms): 2,137 to 6,844 s each on 4 vCPUs (AMD EPYC, Intel Xeon).", "r²SCAN relaxation, 128 runs (171 atoms): 112 to 1,856 s each on 16 vCPUs (AMD EPYC, Intel Xeon).", "HSE06 single point, 4 runs (171 atoms): 634 to 1,281 s each on 16 vCPUs (AMD EPYC, Intel Xeon)."]}